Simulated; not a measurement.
{"formula": "Fe2Co2Ge", "space_group": "R-3m", "property": "magnetic ground state among collinear orders", "method": {"name": "r²SCAN", "program": "dft", "known_error": "On metals of V to Ni other than oxides and halides in our tests, it told rightly whether a magnet has a net moment or is an antiferromagnet in 82 of 96, made strong magnets' net moments 14% too large on average, and gave moments to 13 of 22 that have no magnetic order. Its competing phases and elements may have used one too. Put on one zero, their energies agreed within 0.13 meV per atom in nine of ten, but about one magnetic run in fifty ended in another state."}, "notes": ["The moments are spins alone, and a site's is that within a sphere whose radius is about 0.4 of its atom's shortest bond.", "Moments that are too large can reverse the polarisation's sign, as they do in iron.", "r²SCAN puts the magnetic metals Cr, Fe and Co too low in energy beside many of their compounds, so one that has been made can seem unstable, most of all where that element is among its competing phases.", "In our tests r²SCAN made most magnetic metals' net moments too large, a few by over half. A weak moment can be several times too large, and even a large one may not be real."], "caution": "Some of these results are doubtful; see the notes after them.", "structure": {"cell": {"a": 4.004, "c": 12.559}, "sites": [["Fe", "6c", 0, 0, 0.2039], ["Co", "6c", 0, 0, 0.4009], ["Ge", "3a", 0, 0, 0]], "relaxed_in": "r²SCAN", "starting_structure": "a calculated one from the Alexandria database"}, "values": {"magnetic_order": "ferromagnetic", "kind_of_order_is_decided_in_this_method": true, "net_moment_μB_per_formula_unit": 8.59, "magnetisation_T": 1.72, "site_moments_μB": {"Fe": 2.85, "Co": 1.65}, "spin_polarisation_at_fermi_level_percent": -24, "list_of_orders": [{"order": "parallel spins", "energy_meV_per_magnetic_atom": 0}, {"order": "spins opposed in none of the Co–Fe pairs at 2.44 Å, all at 2.47 Å, none of the Co–Co pairs at 2.49 Å and none of the Fe–Fe pairs at 2.50 Å", "energy_meV_per_magnetic_atom": 149}, {"order": "spins opposed in 1/3 of the Co–Fe pairs at 2.44 Å, none at 2.47 Å, none of the Co–Co pairs at 2.49 Å and 1/3 of the Fe–Fe pairs at 2.50 Å", "energy_meV_per_magnetic_atom": 164}, {"order": "spins opposed in all of the Co–Fe pairs at 2.44 Å, none at 2.47 Å, none of the Co–Co pairs at 2.49 Å and none of the Fe–Fe pairs at 2.50 Å (1.1 μB on Co)", "energy_meV_per_magnetic_atom": 386}]}, "ground_state": {"method": "r²SCAN", "program": "dft", "energy_above_hull_meV_per_atom": 54}, "notes_on_the_results": {"notes": ["By their coarse meshes of k-points, the list's energies can be several meV off.", "The polarisation is averaged over about 0.1 eV, and is negative since it favours the minority spin.", "This is the lowest state found from 18 collinear starts. The list's distances and energies, per Fe or Co atom, are from rougher runs with fewer k-points, on the structure relaxed from parallel spins. With the two compared states relaxed and with the full k-points, the best other state lies 133 meV per Fe or Co atom higher. The list leaves out further states, from +186 up."]}}